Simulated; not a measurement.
{"formula": "KMnP", "space_group": "P4/nmm", "property": "magnetic ground state among collinear orders", "method": {"name": "r²SCAN", "program": "dft", "known_error": "On insulators without a U in our tests, it told rightly whether a magnet has a net moment or is an antiferromagnet in 124 of 135, missed measured ordered moments by 0.4 μB on average, and gave an order to 9 of 22 that really have none. Its competing phases and elements may have used one too. Put on one zero, their energies agreed within 0.13 meV per atom in nine of ten, but about one magnetic run in fifty ended in another state."}, "notes": ["The moments are spins alone, and a site's is that within a sphere whose radius is about 0.4 of its atom's shortest bond."], "caution": "Some of these results are doubtful; see the notes after them.", "values": {"magnetic_order": "antiferromagnetic", "kind_of_order_is_decided_in_this_method": true, "net_moment_μB_per_formula_unit": 0.0, "site_moments_μB": {"Mn": [3.91, -3.91]}, "list_of_orders": [{"order": "the ground state's order (spins opposed in all of the Mn–Mn pairs at 3.08 Å, none at 4.36 Å and all at 7.59 Å)", "energy_meV_per_magnetic_atom": -403}, {"order": "spins opposed in all of the Mn–Mn pairs at 3.08 Å, none at 4.36 Å and none at 7.59 Å", "energy_meV_per_magnetic_atom": -403}, {"order": "spins opposed in half of the Mn–Mn pairs at 3.08 Å, all at 4.36 Å and all at 7.59 Å", "energy_meV_per_magnetic_atom": -310}, {"order": "spins opposed in half of the Mn–Mn pairs at 3.08 Å, all at 4.36 Å and none at 7.59 Å", "energy_meV_per_magnetic_atom": -309}, {"order": "parallel spins", "energy_meV_per_magnetic_atom": 0}]}, "structure": {"origin_choice": 2, "cell": {"a": 4.215, "c": 7.688}, "sites": [["K", "2c", 0.25, 0.25, 0.3531], ["Mn", "2a", 0.75, 0.25, 0], ["P", "2c", 0.25, 0.25, 0.8256]], "relaxed_in": "r²SCAN", "starting_structure": "a measured one from the Crystallography Open Database"}, "ground_state": {"method": "r²SCAN", "program": "dft", "energy_above_hull_meV_per_atom": 0}, "notes_on_the_results": {"notes": ["By their coarse meshes of k-points, the list's energies can be several meV off.", "Spins are opposed in all of the Mn–Mn pairs at 2.98 Å and in none at 4.22 Å.", "This is the lowest state found from eight collinear starts. The list's distances and energies, per Mn, are from rougher runs with fewer k-points, on the structure relaxed from parallel spins. With the two compared states relaxed and with the full k-points, this state lies 456 meV per Mn below parallel spins. The list leaves out further states, from −260 up. In the list, the state at 0 is a metal.", "Without a U, the gap in r²SCAN of a compound with moments on an open d shell can be several times too narrow."]}}